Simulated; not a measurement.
{"formula": "Mg6In2Ga", "space_group": "C2/m", "property": "electric field gradients and quadrupole couplings", "method": {"name": "r²SCAN", "program": "dft", "known_error": "In our tests on 74 crystals, 83 quadrupole couplings of various elements lay typically 10% from the measured ones, and within 25% four times in five, though small ones can be far off."}, "notes": ["The gradients are for atoms at rest. Vzz is the tensor's principal value of largest size. A coupling is the size of eQVzz/h, for the isotope's tabulated quadrupole moment Q (Stone, IAEA, INDC(NDS)-0833, 2021). A site's number counts its element's sites in the structure's order.", "Spin–orbit coupling is left out, which can move the gradients at and beside In. In our tests it moved some heavy elements' by next to nothing, and Bi's in Bi₂Se₃ by over half."], "caution": "Some of these results are doubtful; see the notes after them.", "values": {"sites": {"Mg1": {"Vzz_1e21_V_per_m2": 0.47, "asymmetry": 0.69, "isotope": "25Mg", "quadrupole_coupling_size_MHz": 2.24, "highest_NQR_line_MHz": 0.624}, "Mg2": {"Vzz_1e21_V_per_m2": -0.36, "asymmetry": 0.34, "isotope": "25Mg", "quadrupole_coupling_size_MHz": 1.74, "highest_NQR_line_MHz": 0.511}, "In": {"Vzz_1e21_V_per_m2": -4.07, "asymmetry": 0.66, "isotope": "115In", "quadrupole_coupling_size_MHz": 76.0, "highest_NQR_line_MHz": 12.2}, "Ga": {"Vzz_1e21_V_per_m2": -2.59, "asymmetry": 0.68, "Vzz_axis": "towards a neighbouring Mg", "isotope": "69Ga", "quadrupole_coupling_size_MHz": 10.7, "highest_NQR_line_MHz": 5.75}}}, "structure": {"cell": {"a": 5.428, "b": 15.902, "c": 5.282, "beta": 119.9}, "sites": [["Mg", "4i", 0.3231, 0, 0.1603], ["Mg", "8j", 0.175, 0.3382, 0.337], ["In", "4g", 0, 0.1678, 0], ["Ga", "2c", 0, 0, 0.5]], "relaxed_in": "r²SCAN", "starting_structure": "a calculated one from the Alexandria database"}, "ground_state": {"method": "r²SCAN", "program": "dft", "energy_above_hull_meV_per_atom": 83, "magnetic_order": "none"}, "notes_on_the_results": {"notes": ["By Löwdin's projections, Ga's p orbital along the axis of Vzz holds 1.21 electrons, and the two across it 0.96 each on average. These counts move charge from anions to cations, so they compare only between sites with like neighbours, and to about 0.03 electron. In our tests such counts followed large changes of a gradient, but not always those of about 10%.", "At Mg1, Mg2 and In, a coarser mesh of k-points may change the gradient by up to a quarter, or by 0.04 × 10²¹ V/m² where it is small.", "The remaining notes are on the crystal's structure and ground state.", "The crystal lies 83 meV per atom above another structure of this formula, one from Alexandria in space group P-62m."]}, "run_times": {"this_property": ["r²SCAN single point with electric field gradients, 2 runs (9 atoms): 19 s (2,106 k-points) and 23 s (1,029 k-points) on 16 vCPUs.", "r²SCAN single point (9 atoms, 448 k-points): 11 s on 16 vCPUs (AMD EPYC).", "Together these used 14 vCPU-minutes."]}}